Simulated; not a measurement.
{"formula": "HfRuSb", "space_group": "F-43m", "property": "surface energy and work function", "of": {"face": "(1 0 0)", "terminations": ["Ru, with HfSb at 1.57 Å beneath it as cut", "HfSb, with Ru at 1.57 Å beneath it as cut"]}, "method": {"name": "r²SCAN on a slab", "program": "dft", "known_error": "In our r²SCAN tests, work functions were 0.2 eV too low on average and up to 0.7 (37 faces of 16 crystals), and five elements' mean surface energies within 21% of measurement; compounds' are untested."}, "notes": ["The surface stress is rough: in our test on one face of a metal, it went from 0.8 to 1.9 N/m with the mesh and the thickness.", "The cut breaks 10.1 Hf–Ru (2.72 Å), 10.1 Hf–Sb (3.14 Å) and 10.1 Ru–Sb (2.72 Å) bonds per nm², for the two new faces together.", "The slab's two sides differ, so its energy and stress are their means, and any pair of numbers is in the order of the terminations.", "The slab is bare and stoichiometric. A learned potential (PET-OMat) chose its cut and starting positions, from which r²SCAN relaxed it, with its middle held. A reconstruction may have been missed, and no other thickness was tried.", "The values leave out spin–orbit coupling."], "values": {"mean_surface_energy_J_per_m2": 1.6, "work_function_eV": [3.79, 3.77], "mean_tensile_surface_stress_averaged_over_directions_N_per_m": 2.5, "outer_atoms_move_out_from_slab_middle_A": [{"Ru": -0.15}, {"Sb": 0.05, "Hf": -0.13}]}, "structure": {"cell": {"a": 6.283}, "sites": [["Hf", "4a", 0, 0, 0], ["Ru", "4c", 0.25, 0.25, 0.25], ["Sb", "4b", 0.5, 0.5, 0.5]], "relaxed_in": "r²SCAN", "starting_structure": "a calculated one from the Materials Project", "slab": {"atoms": 15, "thickness_A": 15.7, "surface_cell": {"a": 4.44, "b": 4.44, "gamma": 90.0}}}, "ground_state": {"method": "r²SCAN", "program": "dft", "energy_above_hull_meV_per_atom": 58, "magnetic_order": "none"}, "notes_on_the_results": {"notes": ["Another cut of this face gives 1.52 J/m²."]}, "run_times": {"this_property": ["The learned potential PET-OMat, first guess at the structure, which DFT may not use (3 atoms): 15 s on 4 vCPUs (AMD EPYC).", "The learned potential PET-OMat, screening and relaxations of candidate slabs, 3 runs (at most 112 atoms): from 23 s (1 face) to 64 s (7 faces) on 16 vCPUs (Intel Xeon), summing to 1.9 min.", "r²SCAN relaxation in a fixed cell, 4 runs (cell with vacuum): from 16 s (12 atoms, 81 k-points, 5 steps) to 83 s (21 atoms, 54 k-points, 5 steps) on 16 vCPUs (AMD EPYC), summing to 3.2 min.", "r²SCAN single point, 5 runs: from 63 s (12 atoms, 169 k-points, cell with vacuum) to 2.2 min (3 atoms, 3,510 k-points) on 4 vCPUs (AMD EPYC), summing to 7.5 min.", "r²SCAN single point, 3 runs (cell with vacuum): from 27 s (15 atoms, 169 k-points) to 74 s (21 atoms, 117 k-points) on 16 vCPUs (AMD EPYC), summing to 2.5 min.", "Together these used 2.5 vCPU-hours.", "These runs were for 4 cuts of its faces together."]}}